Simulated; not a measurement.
{"formula": "Sc2CrRh5B2", "space_group": "P4/mbm", "property": "electric field gradients and quadrupole couplings", "method": {"name": "r²SCAN", "program": "dft", "known_error": "In our tests on 74 crystals, none a known magnet or with a U, 83 quadrupole couplings lay typically 10% from the measured ones, but small ones can be far off, and in four salts with nearly degenerate d orbitals Fe's Mössbauer splittings were mostly 1.6 to 3 times too large."}, "notes": ["The gradients are for atoms at rest. Vzz is the tensor's principal value of largest size. A coupling is the size of eQVzz/h, for the isotope's tabulated quadrupole moment Q (Stone, IAEA, INDC(NDS)-0833, 2021). A site's number counts its element's sites in the structure's order.", "The remaining notes are on the crystal's structure and ground state.", "r²SCAN can give a metal moments that are too large, or that the real one lacks, and can choose the wrong order."], "caution": "Some of these results are doubtful; see the notes after them.", "values": {"sites": {"Sc": {"Vzz_1e21_V_per_m2": 1.75, "asymmetry": 0.66, "isotope": "45Sc", "quadrupole_coupling_size_MHz": 9.32, "highest_NQR_line_MHz": 1.9}, "Cr": {"Vzz_1e21_V_per_m2": 2.98, "asymmetry": 0.04, "isotope": "53Cr", "quadrupole_coupling_size_MHz": 10.8, "highest_NQR_line_MHz": 5.41}, "Rh1": {"Vzz_1e21_V_per_m2": -8.27, "asymmetry": 0.12}, "Rh2": {"Vzz_1e21_V_per_m2": -3.02, "asymmetry": 0.2}, "B": {"Vzz_1e21_V_per_m2": 0.29, "asymmetry": 0.84, "Vzz_axis": "at right angles to c", "isotope": "11B", "quadrupole_coupling_size_MHz": 0.286, "highest_NQR_line_MHz": 0.159}}}, "structure": {"cell": {"a": 9.343, "c": 3.043}, "sites": [["Sc", "4g", 0.176, 0.676, 0], ["Cr", "2a", 0, 0, 0], ["Rh", "2c", 0, 0.5, 0.5], ["Rh", "8j", 0.0709, 0.22, 0.5], ["B", "4g", 0.3758, 0.8758, 0]], "relaxed_in": "r²SCAN", "starting_structure": "a measured one from the Crystallography Open Database"}, "ground_state": {"method": "r²SCAN", "program": "dft", "energy_above_hull_meV_per_atom": 0, "magnetic_order": "antiferromagnetic"}, "notes_on_the_results": {"notes": ["By Löwdin's projections, B's p orbital along the axis of Vzz holds 0.87 electrons, and the two across it 0.88 each on average. These counts move charge from anions to cations, so they compare only between sites with like neighbours, and to about 0.03 electron. In our tests an imbalance of under 0.2 electron followed the gradient poorly.", "At Sc, Cr, Rh1 and Rh2, a coarser mesh of k-points may change the gradient by up to a quarter, or by 0.04 × 10²¹ V/m² where it is small.", "The gradients are those of the magnetic state, whose order, uneven filling of the orbitals or slight distortion can give a site a gradient or an asymmetry that the structure's symmetry forbids. Where it makes a site's atoms differ, the largest is given. Vzz runs from −3.02 to −2.80 at Rh2. An NQR line leaves out the hyperfine field of that order, which would split it.", "Where the asymmetry is near 1, Vzz's sign and axis say little.", "The remaining notes are on the crystal's structure and ground state.", "A non-collinear magnetic order, of which none was calculated, is likely to be lower."]}, "run_times": {"this_property": ["r²SCAN single point with electric field gradients, 2 runs (40 atoms, spin-polarised): 2.7 min (120 k-points) and 4.6 min (192 k-points) on 16 vCPUs (AMD EPYC).", "r²SCAN single point (40 atoms, 160 k-points, spin-polarised): 4.8 min on 16 vCPUs (AMD EPYC).", "Together these used 3.2 vCPU-hours."]}}